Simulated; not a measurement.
{"formula": "SmRhSi3", "space_group": "I4mm", "property": "surface energy and work function", "of": {"face": "(1 0 1)", "terminations": ["Sm, with Si at 0.91 Å beneath it as cut", "Si, with Si at 0.58 Å and Rh at 1.50 Å beneath it as cut"]}, "method": {"name": "r²SCAN on a slab", "program": "our DFT code", "known_error": "In our r²SCAN tests, work functions were 0.2 eV too low on average and up to 0.7 (37 faces of 16 crystals), and five elements' mean surface energies within 21% of measurement; compounds' are untested."}, "notes": ["The surface stress is rough: in our test on one face of a metal, it went from 0.8 to 1.9 N/m with the mesh and the thickness.", "The cut breaks 26.9 Sm–Si (3.08 to 3.33 Å), 9.0 Sm–Rh (3.33 Å), 4.5 Rh–Si (2.36 Å) and 4.5 Si–Si (2.56 Å) bonds per nm², for the two new faces together.", "The slab's two sides differ, so its energy and stress are their means, and any pair of numbers is in the order of the terminations.", "The slab is bare and stoichiometric. A learned potential (PET-OMat) chose its cut and starting positions, from which r²SCAN relaxed it, with its middle held. A reconstruction may have been missed, and no other thickness was tried.", "The remaining notes are on the crystal's structure and ground state.", "Sm is calculated as trivalent, with its 4f electrons held in the core, so their moment and levels are left out. Its PAW file is pslibrary's, regenerated with an added f projector that was set by agreement with VASP."], "structure": {"cell": {"a": 4.197, "c": 9.775}, "sites": [["Sm", "2a", 0, 0, 0], ["Rh", "2a", 0, 0, 0.3454], ["Si", "2a", 0, 0, 0.5849], ["Si", "4b", 0, 0.5, 0.2357]], "relaxed_in": "r²SCAN", "starting_structure": "a calculated one from the Materials Project", "slab": {"atoms": 20, "thickness_A": 15.4, "surface_cell": {"a": 4.2, "b": 5.72, "gamma": 111.5}}}, "values": {"mean_surface_energy_J_per_m2": 1.42, "work_function_eV": [2.46, 4.84], "mean_tensile_surface_stress_averaged_over_directions_N_per_m": 1.4, "outer_atoms_move_out_from_slab_middle_A": [{"Sm": -0.3}, {"Si": -0.11}]}, "ground_state": {"method": "r²SCAN", "program": "our DFT code", "energy_above_hull_meV_per_atom": 0, "magnetic_order_without_4f_moments": "none"}, "notes_on_the_results": {"notes": ["Another cut of this face gives 1.41 J/m², as the mean of its two sides."]}, "run_times": {"this_property": ["The learned potential PET-OMat, first guess at the structure, which DFT may not use (5 atoms): 9 s on 4 vCPUs (AMD EPYC).", "The learned potential PET-OMat, screening and relaxations of candidate slabs, 3 runs (at most 112 atoms): from 37 s (1 face) to 3.8 min (12 faces) on 16 vCPUs (AMD EPYC), summing to 5.3 min.", "Our DFT code, r²SCAN relaxation in a fixed cell, 4 runs (cell with vacuum): from 10 s (15 atoms, 81 k-points, 5 steps) to 74 s (40 atoms, 35 k-points, 5 steps) on 16 vCPUs, summing to 2.3 min.", "Our DFT code, r²SCAN single point, 5 runs: from 24 s (30 atoms, 78 k-points, cell with vacuum) to 88 s (40 atoms, 70 k-points, cell with vacuum) on 16 vCPUs, summing to 3.3 min.", "Our DFT code, r²SCAN single point, 3 runs: from 66 s (15 atoms, 169 k-points, cell with vacuum) to 1.7 min (5 atoms, 2,873 k-points) on 4 vCPUs (Intel Xeon), summing to 4.3 min.", "Together these used 3.2 vCPU-hours.", "These runs were for 4 cuts of its faces together."]}}